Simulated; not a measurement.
{"formula": "Fe3O2F4", "space_group": "C2/m", "property": "magnetic ordering temperature, exchange couplings and magnons", "method": {"name": "r²SCAN+U (U = 2.5 eV on Fe) fit to collinear orders' energies, with a classical Monte Carlo", "program": "The DFT code and UppASD 6.0.2", "known_error": "On oxides and fluorides with a U it was mostly too low, and came within a quarter of the measured ordering temperature for 7 of 9 in our first test but only 1 of 11 in a second, where it gave 0.1 to 2 times the measured one, and it was far too high for a ferromagnetic iodide."}, "notes": ["These values belong to the calculated collinear order, which may well not be the real one, and another order would have others.", "The couplings are from the energies of collinear orders, with the relaxed crystal held. 22 runs were made, in cells of up to 36 atoms. The k-meshes have 54 to 100 points.", "The Curie–Weiss temperature is much rougher than an ordering temperature, and can have the wrong sign where couplings compete.", "A coupling's neighbours are the number of such pairs that an atom of its first site has, on average.", "With a U the couplings and magnons may still be too strong. Classical spins order too low, which can hide that in the temperature.", "An element's sites are numbered as they come in the structure.", "The remaining notes are on the crystal's structure and ground state.", "In our tests on five chlorides and bromides, the gap in r²SCAN with a U was up to 1.5 eV too narrow. We have tested no fluoride, whose gap may be several eV too narrow.", "r²SCAN+U can choose the wrong magnetic order, or give one to a crystal that really has none."], "caution": "Some of these results are doubtful; see the notes after them.", "values": {"curie_temperature_K": null, "mean_field_temperature_K": null, "curie_weiss_temperature_K": -679, "model_keeps_the_order": null, "magnon_bandwidth_meV": null, "mean_spins_with_what_they_induce_μB": {"Fe1": 5.0, "Fe2": 5.0, "Fe3": 5.0, "Fe4": 4.0}, "chief_couplings": [{"pair": "Fe3–Fe3", "distance_Å": 2.86, "neighbours": 1, "spins": "parallel", "J_meV": -6.6}, {"pair": "Fe2–Fe4", "distance_Å": 3.07, "neighbours": 2, "spins": "parallel", "J_meV": 9.9}, {"pair": "Fe1–Fe3", "distance_Å": 3.16, "neighbours": 2, "spins": "parallel", "J_meV": -34.5}, {"pair": "Fe3–Fe4", "distance_Å": 3.34, "neighbours": 1, "spins": "opposed", "J_meV": -41.2}, {"pair": "Fe3–Fe4", "distance_Å": 3.83, "neighbours": 2, "spins": "opposed", "J_meV": -3.3}, {"pair": "Fe3–Fe4", "distance_Å": 3.9, "neighbours": 1, "spins": "opposed", "J_meV": -3.8}, {"pair": "Fe1–Fe4", "distance_Å": 3.4, "neighbours": 2, "spins": "opposed", "J_meV": -41.1}, {"pair": "Fe1–Fe4", "distance_Å": 3.74, "neighbours": 2, "spins": "opposed", "J_meV": -6.8}, {"pair": "Fe1–Fe4", "distance_Å": 3.78, "neighbours": 4, "spins": "opposed", "J_meV": -6.4}, {"pair": "Fe2–Fe3", "distance_Å": 3.46, "neighbours": 2, "spins": "opposed", "J_meV": -48.0}, {"pair": "Fe2–Fe3", "distance_Å": 3.6, "neighbours": 2, "spins": "opposed", "J_meV": -39.6}, {"pair": "Fe2–Fe3", "distance_Å": 3.74, "neighbours": 4, "spins": "opposed", "J_meV": -10.7}, {"pair": "Fe1–Fe1", "distance_Å": 4.73, "neighbours": 4, "spins": "parallel", "J_meV": -2.8}]}, "structure": {"cell": {"a": 6.453, "b": 6.912, "c": 9.169, "beta": 90.58}, "sites": [["Fe", "2a", 0, 0, 0], ["Fe", "2d", 0, 0.5, 0.5], ["Fe", "4i", 0.0143, 0, 0.6558], ["Fe", "4i", 0.4687, 0, 0.8337], ["O", "4i", 0.175, 0, 0.832], ["O", "4i", 0.2043, 0, 0.496], ["F", "4g", 0, 0.2898, 0], ["F", "4i", 0.2161, 0, 0.1671], ["F", "8j", 0.0038, 0.2966, 0.3405]], "relaxed_in": "r²SCAN+U (U = 2.5 eV on Fe)", "starting_structure": "a calculated one from the Materials Project"}, "ground_state": {"method": "r²SCAN+U", "program": "dft", "energy_above_hull_meV_per_atom": 40, "magnetic_order": "ferrimagnetic"}, "notes_on_the_results": {"notes": ["They are fitted to E = −Σ J e·e over pairs of unit vectors, so a positive J favours parallel spins. There are 16 couplings, out to 4.7 Å, which take in those of longer bonds. Of the couplings, 3 are too small to tell from none, and taken as none. The fit has no separate term for one bond within that reach, at 4.73 Å, so its coupling is either missing or taken in by others. The fit misses the energies by 0.91 meV per spin, where those energies span 150 meV per spin.", "All of one atom's couplings add up to: Fe1 +41.3, Fe2 +238, Fe3 +120, Fe4 +122 meV. In such a sum each counts as positive where it favours this order. In the model, parallel spins lie 148 meV per spin above this order, with the structure held.", "Cooled in UppASD, the model ends in a spiral or canted state, 0.33 meV per spin below this order. That gain is 0.5% of the cooled state's energy. In that state the Fe1–Fe3 pairs at 3.16 Å that are parallel in this order have a mean cosine of +0.55, and the Fe3–Fe4 pairs at 3.34 Å that are opposed in this order have a mean cosine of −0.88. The gain is under twice what the fit misses its own energies by, so it doesn't show which state is really lower.", "In a classical Monte Carlo (UppASD) the cooled state orders at 241 K, against 638 K in mean field. Since that state isn't the collinear order that was calculated, neither of its temperatures is given as a value. In a ferrimagnet the Curie–Weiss temperature describes only the susceptibility far above the transition, and says little about the transition itself.", "With the same couplings, quantum spins that all had one S would have mean-field and Curie–Weiss temperatures (S + 1)/S times as large as these classical ones. But the model's moments differ in size, and if the real spins do too, no such factor holds."]}, "run_times": {"this_property": ["r²SCAN+U single point, 22 runs (spin-polarised): from 12 s (18 atoms, 100 k-points) to 51 s (36 atoms, 54 k-points) on 16 vCPUs (AMD EPYC), summing to 8.3 min.", "UppASD, classical Heisenberg Monte Carlo temperature scan with the model's ground state (6 spins and 31 couplings per cell, supercells of some thousands of spins): 44 s on 16 vCPUs (AMD EPYC).", "Together these used 2.4 vCPU-hours."]}}